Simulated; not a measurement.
{"formula": "Mn2CrGeS6", "space_group": "R3", "property": "relaxed structure and formation energy", "method": {"name": "r²SCAN", "program": "dft", "known_error": "On magnetic metals in our tests, it missed measured formation enthalpies by 0.08 eV per atom and volumes by 2% on average. Its competing phases and elements may have used any of our builds. Put on one zero, their energies agreed within 0.13 meV per atom in nine of ten, but about one magnetic run in fifty ended in another state."}, "notes": ["A learned potential took the relaxation's first steps, and DFT finished it. No distortion of lower symmetry was looked for, except any that an order of spins or orbitals brings, so the crystal may be unstable against one.", "The hull is built from a list of measured and predicted phases of these elements, in the same method. Most of those were relaxed by a learned potential and then loosely by DFT, which in a few left the potential's cell as it was.", "In our tests the cohesive energies of 22 transition metals missed by 0.4 eV per atom on average, and a compound carries its elements' errors in proportion.", "The states at the Fermi level are averaged over about 0.1 eV.", "A label such as Mn1 counts that element's sites, in the structure's order.", "Our list of phases has no other structure of this formula, so none was compared.", "Without a U, r²SCAN can turn an insulating sulfide or selenide with moments into a metal, as r²SCAN did GaV₄S₈ in our tests, though most such metals had no gap in HSE06 either.", "r²SCAN can give a metal moments that are too large, or that the real one lacks, and can choose the wrong order."], "structure": {"cell": {"a": 6.144, "c": 16.541}, "sites": [["Mn", "3a", 0, 0, 0], ["Mn", "3a", 0, 0, 0.4958], ["Cr", "3a", 0, 0, 0.6891], ["Ge", "3a", 0, 0, 0.1954], ["S", "9b", -0.0015, 0.6861, 0.0916], ["S", "9b", 0.0147, 0.3083, 0.5933]], "relaxed_in": "r²SCAN", "before_relaxation": {"source": "a calculated one from the Alexandria database", "space_group": "R3", "cell": {"a": 6.15, "c": 16.457}, "sites": [["Mn", "3a", 0, 0, 0], ["Mn", "3a", 0, 0, 0.4962], ["Cr", "3a", 0, 0, 0.6896], ["Ge", "3a", 0, 0, 0.1957], ["S", "9b", 0.0028, 0.6855, 0.0908], ["S", "9b", 0.0229, 0.3091, 0.5935]]}}, "values": {"formation_energy_eV_per_atom": -0.72, "energy_above_hull_meV_per_atom": 130, "cohesive_energy_eV_per_atom": 3.88, "band_gap_eV": 0.0, "states_at_fermi_level_per_eV_per_atom": 0.25, "unenhanced_sommerfeld_coefficient_mJ_per_K2_per_mol_of_atoms": 0.59, "density_g_per_cm3": 3.93, "volume_Å3_per_atom": 18.02, "magnetic_order": "ferromagnetic", "kind_of_order_is_decided_in_this_method": true, "net_moment_μB_per_formula_unit": 10.38, "dimensions_of_bonding": 3, "is_polar": true, "nearest_neighbours_Å": {"Cr–S": 2.4, "Mn–S": 2.42, "Ge–S": 2.46}, "neighbours": {"Mn1": "6 S (3 at 2.42 and 3 at 2.45 Å) [MnS₆ octahedron, angles 85 to 97°]", "Mn2": "6 S (3 at 2.42 and 3 at 2.46 Å) [MnS₆ octahedron, angles 82 to 99°]", "Cr": "6 S (3 at 2.40 and 3 at 2.44 Å) [CrS₆ octahedron, angles 82 to 99°]", "Ge": "6 S (3 at 2.46 and 3 at 2.58 Å) [GeS₆ octahedron, angles 81 to 103°]", "S1": "1 Cr at 2.40 Å, 2 Mn at 2.42 and 2.45 Å and 1 Ge at 2.58 Å", "S2": "2 Mn at 2.42 and 2.46 Å, 1 Cr at 2.44 Å and 1 Ge at 2.46 Å"}, "shortest_distances_of_other_pairs_Å": {"Mn–Cr": 3.2, "Mn–Ge": 3.23}, "lowest_mixture_of_other_formulas": [{"formula": "MnCr2S4", "space_group": "Fd-3m", "share_of_atoms": 0.35, "formation_energy_eV_per_atom": -1.108, "structure_is_from": "the Materials Project"}, {"formula": "Mn2GeS4", "space_group": "Pnma", "share_of_atoms": 0.35, "formation_energy_eV_per_atom": -0.813}, {"formula": "GeS2", "space_group": "P2_1/c", "share_of_atoms": 0.15, "formation_energy_eV_per_atom": -0.402, "structure_is_from": "the Materials Project"}, {"formula": "MnS2", "space_group": "P-3m1", "share_of_atoms": 0.15, "formation_energy_eV_per_atom": -0.782, "structure_is_by_analogy": true}], "energy_above_that_mixture_meV_per_atom": 130}, "notes_on_the_results": {"notes": ["Through its 6 S, Mn1 shares a face with 1 Ge, edges with 3 Cr, and corners with 6 Mn (Mn–S–Mn 132 to 137°) and 3 Ge. Through its 6 S, Mn2 shares a face with 1 Cr, edges with 3 Ge, and corners with 6 Mn (Mn–S–Mn 132 to 137°) and 3 Cr. Through its 6 S, Cr shares a face with 1 Mn, edges with 3 Mn, and corners with 3 Mn and 6 Ge. Through its 6 S, Ge shares a face with 1 Mn, edges with 3 Mn, and corners with 3 Mn and 6 Cr.", "The formation energy is relative to antiferromagnetic δ-Mn (lower in r²SCAN than its usual form), antiferromagnetic bcc Cr, diamond Ge and orthorhombic S₈.", "It has no gap, as the valence and conduction bands overlap, by at least 0.68 eV."]}, "run_times": {"relaxation_and_ground_state": ["The learned potential PET-OMat, first guess at the structure, which DFT may not use (10 atoms): 8 s on 4 vCPUs (AMD EPYC).", "r²SCAN single point, 5 runs (10 atoms, spin-polarised): from 18 s (4×4×4 k-mesh) to 32 s (6×6×6 k-mesh, light settings) on 4 vCPUs (Intel Xeon), summing to 2.3 min.", "r²SCAN single point, 16 runs (spin-polarised): from 12 s (20 atoms, 108 k-points, light settings) to 69 s (20 atoms, 256 k-points) on 16 vCPUs, summing to 8.3 min.", "r²SCAN relaxation, 4 runs (spin-polarised): from 24 s (10 atoms, 6×6×6 k-mesh, 7 steps) to 1.8 min (20 atoms, 108 k-points, 6 steps) on 16 vCPUs (Intel Xeon), summing to 5.3 min.", "r²SCAN single point with band energies, 3 runs (10 atoms, 8×8×8 k-mesh, spin-polarised): from 24 s (bands at 30 k-points) to 60 s (bands at 246 k-points) on 16 vCPUs (Intel Xeon), summing to 2.0 min.", "Together these used 4.3 vCPU-hours."]}}